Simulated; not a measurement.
{"formula": "Ni15Cu4Zn", "space_group": "P4/mmm", "property": "orbital make-up of the electronic states", "method": {"name": "r²SCAN, with Löwdin's projections of the states", "program": "our DFT code", "known_error": "In our tests on 61 crystals, our DFT code and VASP agreed within 0.05 eV on a centre and 1 point on a share nine times in ten, but another choice of orbitals often changes a share by 10 to 60% of itself, and typically moves a centre by 0.1 eV, or by 0.3 for an early metal's d and 0.7 for a metal's p."}, "notes": ["Our DFT code projects the states on free atoms' orbitals, made orthogonal by Löwdin's method, and our own script averages over energy, so counts and shares are approximate.", "A shell's centre is the mean energy of the middle 80% of its filled states, over all its element's atoms, and its marks are the means around their 10% and 90% points. Its count includes its share of the bonds, so a formally empty shell has one too.", "In our tests against measurement (in arXiv:1505.05245 and arXiv:2007.11150), r²SCAN put the d states of Zn and Cd 1.6 to 3.2 eV too high.", "Energies are from the Fermi level, and states are counted down to −12 eV, or −17 for Zn 3d. A shell may have gaps between its marks, so its centre is a mean and needn't be a level. Weight in a distant band can pull a mark far out, and the centre too.", "Densities of states are of both spins, and are converged to about 5%, except beside narrow peaks and in dips. Those at the Fermi level are averaged over about 0.1 eV, so beside a steep edge they take in its tail.", "The rest of the states lies in shells that aren't named, such as most elements' outer s, or in no orbital, as between the atoms. Most metals' empty p shells aren't projected on, so their neighbours' counts and shares take in part of that weight.", "The remaining notes are on the crystal's structure and ground state.", "r²SCAN can give a metal moments that are too large, or that the real one lacks, and can choose the wrong order."], "structure": {"cell": {"a": 3.504, "c": 17.529}, "sites": [["Ni", "1a", 0, 0, 0], ["Ni", "2e", 0, 0.5, 0.5], ["Ni", "2g", 0, 0, 0.2013], ["Ni", "2g", 0, 0, 0.4005], ["Ni", "4i", 0, 0.5, 0.1018], ["Ni", "4i", 0, 0.5, 0.3009], ["Cu", "2h", 0.5, 0.5, 0.2012], ["Cu", "2h", 0.5, 0.5, 0.4004], ["Zn", "1c", 0.5, 0.5, 0]], "relaxed_in": "r²SCAN", "starting_structure": "a calculated one from the Alexandria database"}, "values": {"filled_shells": {"Ni 3d": {"electrons_per_atom": 8.9, "centre_eV": -1.92, "lower_mark_eV": -4.0, "upper_mark_eV": -0.5}, "Cu 3d": {"electrons_per_atom": 9.7, "centre_eV": -3.11, "lower_mark_eV": -4.5, "upper_mark_eV": -1.2}, "Zn 3d": {"electrons_per_atom": 10.0, "centre_eV": -7.34, "lower_mark_eV": -7.6, "upper_mark_eV": -6.5}}, "states_at_the_fermi_level_per_eV_per_atom": 0.8, "mean_states_per_eV_per_atom_in_ranges_from_the_fermi_level": {"−1.5 to 0 eV": 2.1, "−0.3 to 0 eV": 1.1, "0 to 0.3 eV": 0.69, "0 to 1.5 eV": 0.51}, "shares_at_the_fermi_level_percent": {"Ni 3d": 81, "Cu 3d": 6, "the rest": 13}, "states_at_the_fermi_level_per_eV_per_atom_of_its_element": {"Ni 3d": 0.86, "Cu 3d": 0.24, "Zn 3d": 0.018}}, "ground_state": {"method": "r²SCAN", "program": "our DFT code", "energy_above_hull_meV_per_atom": 48, "magnetic_order": "ferromagnetic"}, "notes_on_the_results": {"notes": ["Within 1.5 eV of the Fermi level the density of states, per eV and atom and averaged over about 0.1 eV, is highest (3.06) at −0.90 eV. Within 1.5 eV of the Fermi level it is lowest (0.24) at the upper end of that range."]}, "run_times": {"this_property": ["Our DFT code, r²SCAN single point with density of states (20 atoms, 300 k-points, 1,444-point k-mesh for the density of states, spin-polarised): 3.6 min on 16 vCPUs (Intel Xeon)."]}}